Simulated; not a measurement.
{"formula": "Cs3Hf2P5S18", "space_group": "Cc", "property": "Bader charges", "method": {"name": "r²SCAN+rVV10, with Bader's analysis of the density", "program": "our DFT code", "known_error": "In our tests on over 100 crystals, our DFT code's and VASP's mean charges of an element differed by 0.01 e in the median, and by about 0.3 e at most, in perchlorates, where our DFT code's match a calculation with all the electrons."}, "notes": ["Sites are numbered by element in the order of the structure's list, and are given only where an element's atoms differ by 0.05 e or more.", "A Bader charge is not an oxidation state: in a salt it's usually smaller, and in an alloy it also counts how the atoms share the space.", "Our own script averages the atoms' charges, and gives any maximum of the density on a bond between two like atoms of a non-metal or metalloid to those atoms.", "The values leave out spin–orbit coupling.", "The remaining notes are on the crystal's structure and ground state.", "The gap in r²SCAN+rVV10 is typically 20 to 30% too narrow, by our tests."], "structure": {"cell": {"a": 9.333, "b": 9.864, "c": 34.042, "beta": 94.36}, "sites": [["Cs", "4a", 0, 0.0998, 0], ["Cs", "4a", 0.0085, 0.3945, 0.2047], ["Cs", "4a", 0.4216, 0.1388, 0.8903], ["Hf", "4a", 0.0631, 0.0855, 0.7903], ["Hf", "4a", 0.4558, 0.2942, 0.0994], ["P", "4a", 0.0288, 0.2447, 0.8744], ["P", "4a", 0.0376, 0.1473, 0.6944], ["P", "4a", 0.0935, 0.2763, 0.515], ["P", "4a", 0.1637, 0.4666, 0.0804], ["P", "4a", 0.2397, 0.1919, 0.3097], ["S", "4a", 0.0228, 0.1825, 0.304], ["S", "4a", 0.0342, 0.0416, 0.8652], ["S", "4a", 0.1038, 0.3209, 0.9252], ["S", "4a", 0.118, 0.3164, 0.8258], ["S", "4a", 0.1332, 0.4924, 0.5189], ["S", "4a", 0.1474, 0.2565, 0.7382], ["S", "4a", 0.1586, 0.1126, 0.648], ["S", "4a", 0.1619, 0.2241, 0.4638], ["S", "4a", 0.1664, 0.2634, 0.0872], ["S", "4a", 0.1904, 0.18, 0.5627], ["S", "4a", 0.2964, 0.3568, 0.2789], ["S", "4a", 0.301, 0.2059, 0.3708], ["S", "4a", 0.3181, 0.0117, 0.2909], ["S", "4a", 0.3616, 0.2536, 0.1697], ["S", "4a", 0.3617, 0.462, 0.5997], ["S", "4a", 0.3829, 0.2465, 0.0248], ["S", "4a", 0.4883, 0.4731, 0.7228], ["S", "4a", 0.4997, 0.0397, 0.1102]], "relaxed_in": "r²SCAN+rVV10", "starting_structure": "a measured one from the Crystallography Open Database"}, "values": {"mean_charges_e": {"Cs": 0.86, "Hf": 2.23, "P": 1.62, "S": -0.84}, "charges_of_unlike_sites_e": {"P1": 1.7, "P2": 1.63, "P3": 1.7, "P4": 1.55, "P5": 1.54, "S1": -0.85, "S2": -0.85, "S3": -1.0, "S4": -0.85, "S5": -0.61, "S6": -0.87, "S7": -0.86, "S8": -1.01, "S9": -0.85, "S10": -0.85, "S11": -0.84, "S12": -0.62, "S13": -0.85, "S14": -0.85, "S15": -0.81, "S16": -0.86, "S17": -0.85, "S18": -0.86}, "mean_basin_volumes_Å3": {"Cs": 39.4, "Hf": 12.2, "P": 10.0, "S": 31.3}}, "ground_state": {"method": "r²SCAN+rVV10", "program": "our DFT code", "energy_above_hull_meV_per_atom": 0, "magnetic_order": "none"}, "notes_on_the_results": {"notes": ["The basins leave out 3% of the cell, where the density is under 0.001 electrons per bohr³."]}, "run_times": {"this_property": ["Our DFT code, r²SCAN+rVV10 single point with Bader charges (56 atoms, 32 k-points): 91 s on 16 vCPUs (AMD EPYC)."]}}